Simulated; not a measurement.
{"film": "amorphous In–Ga–Zn oxide (In:Ga:Zn = 4:2:3)", "defect": "one F in place of an O", "series": "F atoms in place of O in amorphous In–Ga–Zn oxide (In:Ga:Zn = 4:2:3), from site to site", "method": "Plane-wave PAW DFT in our DFT code, at the one k-point (¼, ¼, ¼) and at the film's own fixed lattice. r²SCAN found the structures, with the middle of a smooth cutoff at 330 eV in the searches and then at 540 eV. HSE06, DD-PBE0 and HISS are single points at those structures, at 510 eV. DD-PBE0 has 1/ε∞ = 0.267 of exact exchange, by the film's calculated ε∞, and HISS is a double range-separated hybrid. An even number of electrons was relaxed without spin, and then tested for a lower magnetic state in r²SCAN, but not in the hybrids. \"HSE06, relaxed\" is no single point, but has each structure converged again in HSE06. At each charge DFT relaxed starting structures about the site. Where a first round of those gave a form of the wanted sort, with an even number of electrons, a learned potential proposed more. The lowest form of that sort was taken, which needn't be the lowest in the cell. Where hops were searched, it then settled, step by step, into any lower minimum that it reaches with its charge kept, either over less than 0.2 eV or, if that minimum is no hop away, by a way no higher than its lowest hop. The film wasn't annealed about it. At +1 it's the ion F⁻ at the chosen O's site, or within 2.5 Å of it. At −1, r²SCAN searched for a form that traps two further electrons on metals, of which one lies within 4.2 Å of that site or of the ion. Where there is none, or the level (+1/−1) lies over the conduction edge, it's a shallow donor as far as this search shows, and any such trap is at most metastable. Its starts had the ion at or beside its site, so that form and level are for an ion that has had no time to diffuse away. Parting into a neutral vacancy and a distant ion is often lower, and is estimated apart, where both were calculated. That adds the vacancy's formation energy to that of the added ion that is its cell's lowest in r²SCAN, with no interaction or barrier. Charge 0 wasn't searched, since all three traps of one electron that we tested gave it to the band in a larger cell. A formation energy has the Fermi level at the same method's conduction edge, counts F from ½F₂ and O from ½O₂ at rest, and has Kumagai and Oba's correction for a charge's images. A level (q/q′) is the Fermi level at which those charges' lowest forms tie. Unless they say otherwise, levels are counted from the same method's conduction edge in the perfect cell, with its atoms at rest, so a positive one is in the band. The valence edge is that cell's highest filled level, and a level under it means that the holes would rather be in the band. Two charges' forms may lie at different places, and what is calculated from both then includes the energy of that move. The edges are from a 2×2×2 mesh through Γ. Electrons that spread over more than a quarter of the atoms are the band's, and give no value. Atoms' charges and spins, lengths and harmonic wavenumbers are r²SCAN's, the last with all but the defect's own atoms held. A free energy adds the ideal gases, those atoms' modes and an O₂'s spin states, less the chosen O's three modes for each O of the film that those atoms include or replace, and no other change in the film's vibrations or edges. To see whether the glass itself had relaxed, each of r²SCAN's forms was undone and relaxed, which can miss a gain. A form one hop away wasn't, and may include one. It's the end of a hop that was recorded, and others may end lower. In, Ga and Zn count as bonded to O, F or N within 2.65, 2.35 and 2.5 Å, and to Cl within 0.35 more. Two anions are bonded within 2.1 Å, or 2.3 with Cl. A metal's count of O leaves out an added O₂. Its bond to O is broken or made if it passes that length by 0.15 Å on both sides. Coordinates are in Å from the middle of the defect's anions, or from the O that has most of a lone hole, as are a form's distances to the chosen site and to other forms. The film's change leaves out any atom that is added or taken out, with its bonds.", "film's_making": "The film is modelled by 6 cubic, periodic and stoichiometric cells of 168 atoms, with no surface and no hydrogen of their own. A learned potential cooled each from a melt, at 10 K/ps from 1,900 to 700 K, at no pressure. 2 more of this film's cells were dropped for beginning to crystallise. r²SCAN relaxed the cells to zero pressure, though a cube keeps a shear stress of about 1 GPa, and aged them: it put a vacancy (neutral, and +2) or a proton at each O, or a hydride beside each metal atom, relaxed, undid that and relaxed again, and kept any form that was over 0.04 eV lower with no O–O or metal–metal bond. A wider search can still find lower ones. A sputtered or ALD film isn't made so, and its structure may differ.", "known_errors": "At 30 sites of ten such defects in three compositions, r²SCAN's search was repeated with up to twice the starts and other random shakes. Of their 55 forms, 51 kept their energy within 0.05 eV. The other four differed by 0.3 to 0.5 eV (20 to 35% of r²SCAN's mean gap), two each way, so a search can miss a lower form. The two that fell were among the five traps beside F or Cl, so the level (+1/−1) may well be too high, there by 0.15 eV. In cells four times as large, relaxed again in r²SCAN at the lower cutoff and with no new search, 55 formation energies moved by 0.13 eV, and 39 levels by 0.12 (root mean squares; both about 9% of that gap). Those of charged added O, of two holes and of two trapped electrons moved by up to 0.5. At the same structures, 16 r²SCAN levels differed in VASP by 0.04 eV, and 47 formation energies by 0.08 (root mean squares; 3 and 6% of that gap). From each method's conduction edge, 27 two-electron levels of added O, and of N, F or Cl in an O's place, lay on average 0.60 eV higher in r²SCAN than in the RPA with G₀W₀'s edge, and 0.42 higher in HSE06 (20 and 14% of G₀W₀'s gap). DD-PBE0's and HISS's differed from the RPA's by 2 and 4% of it (root mean squares).", "lab_check": "No energy or level of this defect in an amorphous film was compared with a measurement, so those and their trends with composition are unchecked. In crystals, the enthalpies of making ZnF₂ and GaF₃ from their metals' oxides and F₂, with O₂ given off, were compared with measured ones, at 298 K and with r²SCAN's harmonic modes. HSE06's were 2.5% off (0.05 eV for each F; a root mean square), within our bar of 0.2 eV, r²SCAN's and DD-PBE0's 3%, and HISS's 6%. In crystalline In₂O₃ and ZnO, r²SCAN's search found no form that traps further electrons. That agrees with measured films of In₂O₃ and (Mg,Zn)O, in which F is a shallow donor, though most of their F gives no carrier. HSE06's gap of amorphous InGaZnO₄ is 21% under measured ones, and DD-PBE0's and HISS's are 8 to 9% over.", "cell": {"atoms": "In32 Ga16 Zn24 O96", "side_Å": 12.83, "film's_density_g/cm³": 6.04}, "site": "cell 1, site 120 (InGaZn), an O that was chosen at random, apart from its cell's others", "that_O_in_the_perfect_film": {"its_metals_(and_how_many_O_each_has)": "Ga at 1.80 Å (4 O), Zn at 1.89 Å (4 O), In at 2.14 Å (5 O)", "Bader_charge_e": -1.31, "electron's_potential_energy_over_the_mean_at_O_eV": -0.11, "atoms_within_3.5_Å_of_it_xyz": "O 0.00 0.00 0.00; Ga -0.43 -1.73 -0.26; Zn -0.70 0.85 1.54; In -0.14 1.35 -1.65; O 1.44 2.29 -0.72; O 0.85 -2.51 -1.27; O 0.05 -0.23 2.96; O -0.67 -0.20 -2.90; O -0.43 -2.59 1.46; O -1.94 2.20 -0.95; In 2.88 1.13 0.23; O 2.79 -0.09 -1.50; O -2.78 0.34 1.50; O -2.02 -2.45 -0.85; Ga -3.20 1.13 -0.17; In 2.76 -2.02 -0.63; O -1.23 2.63 1.95"}, "cell's_gap_eV": {"r²SCAN": 1.17, "HSE06": 2.24, "DD-PBE0": 3.1, "HISS": 3.19, "HSE06, relaxed": 2.29}, "calculated_static_permittivity_in_the_correction": 13.1, "charges": [{"charge": "+1", "starting_structures": "26", "it_is": "a fluoride ion", "its_anions": [{"atom": "F", "its_metals_(and_how_many_O_each_has)": "Ga at 1.87 Å (3 O), Zn at 2.16 Å (3 O), In at 2.29 Å (4 O)", "Bader_charge_e": -0.79}], "from_the_chosen_site_Å": 0.14, "film's_change": {"furthest_move": "Zn by 0.90 Å", "move_over_0.5_Å": "3 Zn and 1 O", "bonds_broken": "2 Zn–O", "bonds_made": "2 Zn–O"}, "atoms_within_3.5_Å_xyz": "F 0.00 0.00 0.00; Ga -0.42 -1.78 -0.36; Zn -1.01 0.77 1.74; In -0.01 1.48 -1.74; O 1.38 2.36 -0.53; O -2.64 0.05 1.06; O 0.91 -2.32 -1.41; O -0.34 -2.55 1.34; O 0.12 -0.20 2.90; O -0.58 -0.07 -2.91; O -1.83 2.24 -1.03; O 2.72 0.09 -1.56; O -2.03 -2.38 -0.97; In 3.01 1.26 0.19; Ga -3.13 1.15 -0.35; In 2.83 -1.88 -0.78", "its_own_atoms'_wavenumbers_cm⁻¹": [450, 307, 189], "formation_energy_eV": {"r²SCAN": -0.86, "HSE06": -0.62, "DD-PBE0": -0.27, "HISS": -0.24, "HSE06, relaxed": -0.6}, "of_which_the_images'_correction_in_r²SCAN_eV": 0.1, "to_add_for_a_free_energy_eV": {"against": "1 bar of F₂ and 0.2 bar of O₂", "100 °C": -0.06}}, {"charge": "−1", "starting_structures": "45, of which 33 shared their charge with a band, or had no bond to hold it", "it_is": "a fluoride ion, with two electrons trapped near it", "its_anions": [{"atom": "F", "its_metals_(and_how_many_O_each_has)": "Zn at 2.10 Å (3 O), In at 2.14 Å (5 O), In at 2.27 Å (5 O)", "Bader_charge_e": -0.8}], "trapped_electrons": {"of_the_highest_filled_level": "Ga with 3 O has 20% (and gains 0.73 e), Zn with 3 O has 13% (and gains 0.25 e), In with 4 O has 6% (and gains 0.21 e)", "closest_of_those_metals": "Ga–Zn at 2.50 Å, against 3.15 in the perfect film"}, "from_the_chosen_site_Å": 1.81, "film's_change": {"furthest_move": "O by 1.00 Å", "move_over_0.5_Å": "1 O and 1 In", "bonds_broken": "1 In–O and 1 Zn–O", "bonds_made": "2 In–O and 1 Zn–O"}, "atoms_within_3.5_Å_xyz": "F 0.00 0.00 0.00; Zn -2.04 0.51 -0.03; In 1.34 -0.26 1.65; In 1.69 1.01 -1.13; O 2.40 -0.92 -0.32; O 1.84 1.86 0.79; O -2.12 -0.26 1.78; Ga -1.86 -1.50 -1.51; O 0.10 2.16 -1.88; O -1.70 -2.62 0.15; O 0.78 -2.22 2.12; O 1.44 -0.12 -2.91; In 1.52 -2.06 -2.05; O 0.43 0.86 3.17; O -2.39 2.36 0.52; In -1.43 1.19 -2.85; O -0.50 -2.31 -2.46", "its_own_atoms'_wavenumbers_cm⁻¹": [406, 288, 174], "trapped_electrons'_Kohn–Sham_level_from_the_conduction_edge_eV": {"r²SCAN": -0.57, "HSE06": -1.22, "DD-PBE0": -2.01, "HISS": -1.82, "HSE06, relaxed": -1.26}, "formation_energy_eV": {"r²SCAN": 0.75, "HSE06": 0.7, "DD-PBE0": 0.35, "HISS": 0.57, "HSE06, relaxed": 0.65}, "of_which_the_images'_correction_in_r²SCAN_eV": 0.08, "to_add_for_a_free_energy_eV": {"against": "1 bar of F₂ and 0.2 bar of O₂", "100 °C": -0.07}}], "between_the_charges'_forms_in_r²SCAN_Å": {"+1 and −1": 1.8}, "levels_from_the_conduction_edge_eV": {"(+1/−1)": {"r²SCAN": 0.8, "HSE06": 0.66, "DD-PBE0": 0.31, "HISS": 0.4, "HSE06, relaxed": 0.63}}, "stablest_of_these_charges_at_the_conduction_edge,_before_any_hop": {"r²SCAN": "+1", "HSE06": "+1", "DD-PBE0": "+1", "HISS": "+1", "HSE06, relaxed": "+1"}, "those_methods_agree_on_it": true, "formation_energy_of_this_site's_bare_vacancy,_before_any_settling_elsewhere,_by_charge_eV": {"+2": {"r²SCAN": 3.08, "HSE06": 3.57, "DD-PBE0": 4.36, "HISS": 4.93}, "0": {"r²SCAN": 3.57, "HSE06": 3.45, "DD-PBE0": 3.51, "HISS": 4.0, "HSE06, relaxed": 3.44}}, "energy_of_filling_it_from_½F₂,_with_electrons_at_the_conduction_edge_eV": {"from charge 0 to +1": {"r²SCAN": -4.43, "HSE06": -4.08, "DD-PBE0": -3.77, "HISS": -4.24, "HSE06, relaxed": -4.04}, "from charge +2 to +1": {"r²SCAN": -3.94, "HSE06": -4.19, "DD-PBE0": -4.62, "HISS": -5.16}}, "if_it_parts_into_that_vacancy_and_a_distant_ion": {"added_ions_compared_in_this_cell": 2, "formation_energy_of_the_lowest_at_−1_eV": {"r²SCAN": -3.01, "HSE06": -2.96, "DD-PBE0": -3.36, "HISS": -3.59, "HSE06, relaxed": -2.99}, "its_sum_with_the_neutral_vacancy's_eV": {"r²SCAN": 0.56, "HSE06": 0.49, "DD-PBE0": 0.15, "HISS": 0.41, "HSE06, relaxed": 0.45}, "that_sum_over_the_searched_form_at_−1_eV": {"r²SCAN": -0.19, "HSE06": -0.21, "DD-PBE0": -0.2, "HISS": -0.16, "HSE06, relaxed": -0.2}, "level_(+1/−1)_with_that_sum,_from_the_conduction_edge_eV": {"r²SCAN": 0.71, "HSE06": 0.56, "DD-PBE0": 0.21, "HISS": 0.32, "HSE06, relaxed": 0.53}}, "notes": ["At charge −1 the ion lies 1.8 Å from its site, so that form may be better seen as an added ion near a neutral vacancy.", "In r²SCAN, HSE06, DD-PBE0, HISS and relaxed HSE06 it's a shallow donor here, unless the ion can leave its site behind, and this form at −1 is at most metastable."], "note_on_the_runs": "A run of rough relaxations has up to four, with the time of all and the steps of the longest.", "run_times": ["rough r²SCAN relaxations of a search, in our DFT code, 36 runs (168 atoms): 142 to 2,133 s each on 4 vCPUs (AMD EPYC, Intel Xeon).", "relaxations with a learned potential, and not DFT (168 atoms): 6 s on one shared H100.", "r²SCAN relaxation and single point, in our DFT code, 2 runs (168 atoms): 250 to 253 s each on 8 vCPUs (AMD EPYC, Intel Xeon).", "single points in HSE06, DD-PBE0, HISS, with the search for lower states, in our DFT code, 2 runs (168 atoms): 43 to 67 s each on one H100.", "HSE06 relaxation and single point, in our DFT code, 2 runs (168 atoms): 24 to 28 s each on one H100.", "r²SCAN force constants by finite differences, in our DFT code, 3 runs (168 atoms): 205 to 353 s each on 8 vCPUs (AMD EPYC, Intel Xeon).", "the molecule F₂ in each method, with its modes, in our DFT code (2 atoms): 270 s on 8 vCPUs (AMD EPYC).", "the molecule O₂ in each method, in our DFT code (2 atoms): 291 s on 8 vCPUs (AMD EPYC).", "rough r²SCAN relaxations of a search, in our DFT code (168 atoms): 52 s on 8 vCPUs (AMD EPYC).", "r²SCAN relaxation and single point, in our DFT code (168 atoms): 16 s on one H200.", "single points in HSE06, DD-PBE0, HISS, with the search for lower states, in our DFT code (168 atoms): 43 s on one H200.", "HSE06 relaxation and single point, in our DFT code (168 atoms): 34 s on one H200.", "single points in r²SCAN, HSE06, DD-PBE0, HISS, with the search for lower states, in our DFT code (168 atoms): 123 s on one H200.", "single points in HSE06, with the search for lower states, in our DFT code (168 atoms): 40 s on one H200."]}